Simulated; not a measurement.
{"formula": "ScNi3", "space_group": "P6_3/mmc", "property": "orbital make-up of the electronic states", "method": {"name": "r²SCAN, with Löwdin's projections of the states", "program": "our DFT code", "known_error": "In our tests on 61 crystals, our DFT code and VASP agreed within 0.05 eV on a centre and 1 point on a share nine times in ten, but another choice of orbitals often changes a share by 10 to 60% of itself, and typically moves a centre by 0.1 eV, or by 0.3 for an early metal's d and 0.7 for a metal's p."}, "notes": ["Our DFT code projects the states on free atoms' orbitals, made orthogonal by Löwdin's method, and our own script averages over energy, so counts and shares are approximate.", "A shell's centre is the mean energy of the middle 80% of its filled states, over all its element's atoms, and its marks are the means around their 10% and 90% points. Its count includes its share of the bonds, so a formally empty shell has one too.", "Energies are from the Fermi level, and states are counted down to −12 eV, or −17 for Sc 3d. A shell may have gaps between its marks, so its centre is a mean and needn't be a level. Weight in a distant band can pull a mark far out, and the centre too.", "Densities of states are of both spins, and are converged to about 5%, except beside narrow peaks and in dips. Those at the Fermi level are averaged over about 0.1 eV, so beside a steep edge they take in its tail.", "The rest of the states lies in shells that aren't named, such as most elements' outer s, or in no orbital, as between the atoms. Most metals' empty p shells aren't projected on, so their neighbours' counts and shares take in part of that weight.", "The d shell of Sc is wide enough to take in part of the neighbours' states, so its weight in the filled states and at the Fermi level can be too high."], "caution": "The crystal's structure or ground state is in some doubt; see the notes after the results.", "values": {"filled_shells": {"Sc 3d": {"electrons_per_atom": 2.0, "centre_eV": -2.38, "lower_mark_eV": -4.2, "upper_mark_eV": -0.6}, "Ni 3d": {"electrons_per_atom": 8.9, "centre_eV": -1.86, "lower_mark_eV": -3.4, "upper_mark_eV": -0.7}}, "states_at_the_fermi_level_per_eV_per_atom": 0.8, "mean_states_per_eV_per_atom_in_ranges_from_the_fermi_level": {"−1.5 to 0 eV": 2.09, "−0.3 to 0 eV": 0.78, "0 to 0.3 eV": 0.73, "0 to 1.5 eV": 0.49}, "shares_at_the_fermi_level_percent": {"Ni 3d": 77, "Sc 3d": 11, "the rest": 12}, "states_at_the_fermi_level_per_eV_per_atom_of_its_element": {"Sc 3d": 0.34, "Ni 3d": 0.82}}, "structure": {"cell": {"a": 5.272, "c": 4.173}, "sites": [["Sc", "2c", "1/3", "2/3", 0.25], ["Ni", "6h", 0.8449, 0.6898, 0.25]], "relaxed_in": "r²SCAN", "starting_structure": "a calculated one from the Materials Project"}, "ground_state": {"method": "r²SCAN", "program": "our DFT code", "energy_above_hull_meV_per_atom": 51, "magnetic_order": "ferromagnetic", "kind_of_order_is_decided_in_this_method": false}, "notes_on_the_results": {"notes": ["Within 1.5 eV of the Fermi level the density of states, per eV and atom and averaged over about 0.1 eV, is highest (3.36) at −1.20 eV. Within 1.5 eV of the Fermi level it is lowest (0.18) at +0.55 eV.", "The remaining notes are on the crystal's structure and ground state.", "The crystal lies 51 meV per atom above another structure of this formula, one built by analogy with a form of YNi₃, in space group R-3m.", "The magnetic order is undecided, since the lowest states are too close to rank with confidence. DFT often gives a metal weak moments that the real one lacks, so this one's may not be real."]}, "run_times": {"this_property": ["Our DFT code, r²SCAN single point with density of states (8 atoms, 576 k-points, 3,600-point k-mesh for the density of states, spin-polarised): 26 s on 16 vCPUs (Intel Xeon)."]}}